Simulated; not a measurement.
{"formula": "Pb4Hf2Nb2O13", "space_group": "P1", "property": "electric field gradients and quadrupole couplings", "method": {"name": "r²SCAN", "program": "dft", "known_error": "In our tests on 74 crystals, 83 quadrupole couplings of various elements lay typically 10% from the measured ones, and within 25% four times in five, though small ones can be far off."}, "notes": ["The gradients are for atoms at rest. Vzz is the tensor's principal value of largest size. A coupling is the size of eQVzz/h, for the isotope's tabulated quadrupole moment Q (Stone, IAEA, INDC(NDS)-0833, 2021). A site's number counts its element's sites in the structure's order.", "Spin–orbit coupling is left out, which can move the gradients at and beside Pb and Hf. In our tests it moved some heavy elements' by next to nothing, and Bi's in Bi₂Se₃ by over half.", "We haven't compared a gradient at Pb1, Pb2, Pb3 and Pb4 with measurement, so the known error doesn't cover it.", "The remaining notes are on the crystal's structure and ground state.", "The gap in r²SCAN is typically 20 to 30% too narrow, by our tests.", "With spin–orbit coupling a gap in r²SCAN is usually too narrow, so it needn't be nearer the real one than the gap without."], "caution": "Some of these results are doubtful; see the notes after them.", "structure": {"cell": {"a": 7.582, "b": 7.588, "c": 7.588, "alpha": 89.53, "beta": 60.09, "gamma": 60.01}, "sites": [["Pb", "1a", 0, 0, 0], ["Pb", "1a", 0.0384, 0.9288, 0.4755], ["Pb", "1a", 0.498, 0.0012, 0.0036], ["Pb", "1a", 0.5587, 0.4657, 0.9226], ["Hf", "1a", 0.0427, 0.4603, 0.4602], ["Hf", "1a", 0.5445, 0.4576, 0.4581], ["Nb", "1a", 0.0287, 0.4815, 0.9664], ["Nb", "1a", 0.5244, 0.9692, 0.4833], ["O", "1a", 0.1821, 0.375, 0.1355], ["O", "1a", 0.272, 0.5523, 0.4099], ["O", "1a", 0.2959, 0.1428, 0.7705], ["O", "1a", 0.2944, 0.5122, 0.782], ["O", "1a", 0.3166, 0.1387, 0.3783], ["O", "1a", 0.4159, 0.7817, 0.5188], ["O", "1a", 0.6828, 0.1338, 0.378], ["O", "1a", 0.7755, 0.0938, 0.8525], ["O", "1a", 0.7783, 0.3963, 0.5534], ["O", "1a", 0.7938, 0.7872, 0.5213], ["O", "1a", 0.7975, 0.7713, 0.1407], ["O", "1a", 0.8116, 0.3745, 0.1328], ["O", "1a", 0.915, 0.5135, 0.7829]], "relaxed_in": "r²SCAN", "starting_structure": "a guess, made by putting other elements into another crystal's structure, and relaxing or resizing it with learned potentials"}, "values": {"sites": {"Pb1": {"Vzz_1e21_V_per_m2": -20.0, "asymmetry": 0.81}, "Pb2": {"Vzz_1e21_V_per_m2": 15.8, "asymmetry": 0.49}, "Pb3": {"Vzz_1e21_V_per_m2": -22.5, "asymmetry": 0.71}, "Pb4": {"Vzz_1e21_V_per_m2": -24.7, "asymmetry": 0.82}, "Hf1": {"Vzz_1e21_V_per_m2": 11.3, "asymmetry": 0.99, "isotope": "177Hf", "quadrupole_coupling_size_MHz": 924, "highest_NQR_line_MHz": 177}, "Hf2": {"Vzz_1e21_V_per_m2": -11.3, "asymmetry": 0.95, "isotope": "177Hf", "quadrupole_coupling_size_MHz": 920, "highest_NQR_line_MHz": 178}, "Nb1": {"Vzz_1e21_V_per_m2": 5.43, "asymmetry": 0.8, "Vzz_axis": "at 14° to its shortest bond (to O)", "isotope": "93Nb", "quadrupole_coupling_size_MHz": 42.0, "highest_NQR_line_MHz": 6.62}, "Nb2": {"Vzz_1e21_V_per_m2": 6.69, "asymmetry": 0.41, "Vzz_axis": "at 14° to its shortest bond (to O)", "isotope": "93Nb", "quadrupole_coupling_size_MHz": 51.7, "highest_NQR_line_MHz": 8.5}, "O1": {"Vzz_1e21_V_per_m2": 2.18, "asymmetry": 0.68, "isotope": "17O", "quadrupole_coupling_size_MHz": 1.35, "highest_NQR_line_MHz": 0.376}, "O2": {"Vzz_1e21_V_per_m2": 2.13, "asymmetry": 0.64, "isotope": "17O", "quadrupole_coupling_size_MHz": 1.32, "highest_NQR_line_MHz": 0.37}, "O3": {"Vzz_1e21_V_per_m2": 0.79, "asymmetry": 0.27, "isotope": "17O", "quadrupole_coupling_size_MHz": 0.487, "highest_NQR_line_MHz": 0.144}, "O4": {"Vzz_1e21_V_per_m2": -1.11, "asymmetry": 0.68, "isotope": "17O", "quadrupole_coupling_size_MHz": 0.689, "highest_NQR_line_MHz": 0.192}, "O5": {"Vzz_1e21_V_per_m2": 1.87, "asymmetry": 0.96, "isotope": "17O", "quadrupole_coupling_size_MHz": 1.16, "highest_NQR_line_MHz": 0.308}, "O6": {"Vzz_1e21_V_per_m2": 1.41, "asymmetry": 1.0, "isotope": "17O", "quadrupole_coupling_size_MHz": 0.875, "highest_NQR_line_MHz": 0.232}, "O7": {"Vzz_1e21_V_per_m2": 1.76, "asymmetry": 0.71, "isotope": "17O", "quadrupole_coupling_size_MHz": 1.09, "highest_NQR_line_MHz": 0.303}, "O8": {"Vzz_1e21_V_per_m2": -0.52, "asymmetry": 0.9, "isotope": "17O", "quadrupole_coupling_size_MHz": 0.325, "highest_NQR_line_MHz": 0.087}, "O9": {"Vzz_1e21_V_per_m2": 2.74, "asymmetry": 0.47, "isotope": "17O", "quadrupole_coupling_size_MHz": 1.7, "highest_NQR_line_MHz": 0.489}, "O10": {"Vzz_1e21_V_per_m2": 1.75, "asymmetry": 0.68, "isotope": "17O", "quadrupole_coupling_size_MHz": 1.08, "highest_NQR_line_MHz": 0.302}, "O11": {"Vzz_1e21_V_per_m2": 1.1, "asymmetry": 0.08, "isotope": "17O", "quadrupole_coupling_size_MHz": 0.683, "highest_NQR_line_MHz": 0.205}, "O12": {"Vzz_1e21_V_per_m2": 2.15, "asymmetry": 0.73, "isotope": "17O", "quadrupole_coupling_size_MHz": 1.33, "highest_NQR_line_MHz": 0.368}, "O13": {"Vzz_1e21_V_per_m2": -1.06, "asymmetry": 0.75, "isotope": "17O", "quadrupole_coupling_size_MHz": 0.656, "highest_NQR_line_MHz": 0.181}}}, "ground_state": {"method": "r²SCAN", "program": "dft", "energy_above_hull_meV_per_atom": 0, "magnetic_order": "none"}, "notes_on_the_results": {"notes": ["By Löwdin's projections, Nb1's d orbitals hold 3.00 electrons, and dxy + dx²−y² − (dxz + dyz)/2 − dz² is −0.01, with z along the axis of Vzz; Nb2's d orbitals hold 3.00 electrons, and dxy + dx²−y² − (dxz + dyz)/2 − dz² is 0.00, with z along the axis of Vzz. These counts move charge from anions to cations, so they compare only between sites with like neighbours, and to about 0.03 electron. A positive imbalance makes Vzz more positive, but uneven p orbitals, which aren't counted, often outweigh it.", "Where the asymmetry is near 1, Vzz's sign and axis say little."]}, "run_times": {"this_property": ["r²SCAN single point with electric field gradients (21 atoms, 5×5×5 k-mesh): 29 s on 16 vCPUs (Intel Xeon).", "r²SCAN single point (21 atoms, 5×5×5 k-mesh): 52 s on 16 vCPUs (Intel Xeon).", "Together these used 22 vCPU-minutes."]}}